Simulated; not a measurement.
{"formula": "Sr2Cu3O5", "space_group": "Cmmm", "property": "vacancy", "of": {"defect": "Cu vacancy", "site": ["Cu", "2c", 0.5, 0, 0.5], "charge": 0}, "method": {"name": "r²SCAN supercell, relaxed in a fixed cell", "program": "dft", "known_error": "In 25 pure metals the vacancy's energy was 0.3 eV from the measured one on average and up to 1.1 eV off, and five vacancies other than O's in compounds with a gap were 0.2 to 1.1 eV too low; no alloy or metallic compound was checked, and of magnetic compounds only two oxides, whose O vacancies were 0.3 and 0.9 eV too high."}, "notes": ["Those differ slightly, which adds to the error of any difference between the runs, and can by itself fail a check.", "It is in an antiferromagnetic supercell of 80 atoms that repeats every 10.5 Å.", "In the compound the chemical potential of Cu is at most its element's, and wherever it is lower, the vacancy costs less by as much.", "Only the neutral defect was calculated, though in a crystal with a gap a charged one may cost less.", "An element's sites are numbered in the order in which the structure lists them.", "The remaining notes are on the crystal's structure and ground state.", "r²SCAN can choose the wrong magnetic order, or give one to a crystal that really has none."], "caution": "Some of these results are doubtful; see the notes after them.", "structure": {"cell": {"a": 3.916, "b": 19.346, "c": 3.473}, "sites": [["Sr", "4i", 0, 0.1017, 0], ["Cu", "2c", 0.5, 0, 0.5], ["Cu", "4j", 0, 0.3009, 0.5], ["O", "2d", 0, 0, 0.5], ["O", "4j", 0, 0.203, 0.5], ["O", "4j", 0, 0.3998, 0.5]], "relaxed_in": "r²SCAN", "starting_structure": "a calculated one from the Materials Project"}, "values": {"formation_energy_with_its_atom_put_in_its_element_eV": 1.69, "the_same_with_no_atom_moved_eV": 2.98, "element_as": "fcc Cu (space group Fm-3m)", "change_of_net_moment_muB": 0.9}, "ground_state": {"method": "r²SCAN", "program": "dft", "energy_above_hull_meV_per_atom": 7, "magnetic_order": "antiferromagnetic"}, "notes_on_the_results": {"notes": ["Of the sites that DFT relaxed, the cheapest is Cu1.", "Relaxing moves the nearest atoms: 4 O by 0.20 Å outwards.", "The crystal's gap in r²SCAN is 0.60 eV, and the vacancy leaves 2.0 empty states in it, about 0.2 eV above the valence band (from −0.4 to 0.5 eV in this cell).", "Many real oxides, nitrides and halides trap a hole on one or two anions beside a cation's vacancy, and a functional without exact exchange tends to spread it. So such a vacancy's empty levels may lie much deeper in the gap, and nothing here shows that it is a shallow acceptor.", "A learned potential (PET-OMat) gave DFT its first guesses, and found no other low minimum by pushing the atoms around this vacancy. Seven further starting structures for DFT had a new bond between two of the vacancy's anions. Those gave no clearly lower form. Also relaxed: Cu2 from its first guess, 0.27 eV higher (its largest move is O's 0.22 Å); Cu2 from a pushed guess, 0.70 eV higher (its largest move is Cu's 1.39 Å and its shortest new contact is Cu–O at 3.20 Å); Cu2 from a starting structure with bonded anions, 2.21 eV higher (its largest move is O's 1.25 Å and its shortest new contact is O–O at 1.47 Å); Cu2 from a starting structure with bonded anions, 3.33 eV higher.", "The remaining notes are on the crystal's structure and ground state.", "Learned potentials relaxed some other structures of this formula and put them higher, and DFT didn't calculate them, so one may still be lower.", "Without a U, the gap in r²SCAN of a compound with moments on an open d shell can be several times too narrow."]}, "run_times": {"this_property": ["The learned potential PET-OMat, relaxations of a supercell with a vacancy (79 atoms, 2 defect positions): 53 s on 16 vCPUs (AMD EPYC).", "r²SCAN relaxation in a fixed cell, 11 runs (12 k-points, spin-polarised): from 62 s (80 atoms, 4 steps) to 5.3 min (79 atoms, 11 steps) on 16 vCPUs (AMD EPYC), summing to 36 min.", "r²SCAN single point, 13 runs (spin-polarised): from 14 s (20 atoms, 144 k-points) to 1.9 min (79 atoms, 36 k-points) on 16 vCPUs, summing to 17 min.", "r²SCAN single point (20 atoms, 48 k-points, spin-polarised): 25 s on 4 vCPUs (Intel Xeon).", "r²SCAN single point, 5 runs (79 atoms, 12 k-points, spin-polarised): 2.8 to 5.8 min each on 16 vCPUs (AMD EPYC), summing to 24 min.", "Together these used 21 vCPU-hours.", "Its runs, timed or not, include those on the perfect crystal, but not any shared ones behind its element's energy."]}}